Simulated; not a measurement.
{"formula": "LaIrGe2", "space_group": "Cmcm", "property": "relaxed structure and formation energy", "method": {"name": "r²SCAN", "program": "dft", "known_error": "On alloys and other crystals with few anions or none in our tests, it missed measured formation enthalpies by 0.05 eV per atom and volumes by 1.5% on average."}, "notes": ["A learned potential took the relaxation's first steps, and DFT finished it. No distortion of lower symmetry was looked for, except any that an order of spins or orbitals brings, so the crystal may be unstable against one.", "The values with spin–orbit coupling rest on a further run, with no atom moved. All the others leave it out.", "The hull is built from a list of measured and predicted phases of these elements, in the same method. Most of those were relaxed by a learned potential and then loosely by DFT, which in a few left the potential's cell as it was.", "In our tests the cohesive energies of 22 transition metals missed by 0.4 eV per atom on average, and a compound carries its elements' errors in proportion.", "The states at the Fermi level are averaged over about 0.1 eV.", "A label such as Ge1 counts that element's sites, in the structure's order.", "The formation energy is relative to double hcp La, fcc Ir and diamond Ge."], "caution": "Some of these results are doubtful; see the notes after them.", "structure": {"cell": {"a": 4.401, "b": 17.304, "c": 4.382}, "sites": [["La", "4c", 0, 0.1093, 0.25], ["Ir", "4c", 0, 0.3202, 0.25], ["Ge", "4c", 0, 0.4594, 0.25], ["Ge", "4c", 0, 0.7499, 0.25]], "relaxed_in": "r²SCAN", "before_relaxation": {"source": "a calculated one from the Open Quantum Materials Database", "space_group": "Cmcm", "cell": {"a": 4.409, "b": 17.361, "c": 4.421}, "sites": [["La", "4c", 0, 0.1091, 0.25], ["Ir", "4c", 0, 0.3204, 0.25], ["Ge", "4c", 0, 0.4599, 0.25], ["Ge", "4c", 0, 0.7495, 0.25]]}}, "values": {"formation_energy_eV_per_atom": -0.896, "energy_above_hull_meV_per_atom": 0, "cohesive_energy_eV_per_atom": 5.6, "band_gap_eV": 0.0, "states_at_fermi_level_per_eV_per_atom": 0.45, "unenhanced_sommerfeld_coefficient_mJ_per_K2_per_mol_of_atoms": 1.06, "density_g_per_cm3": 9.48, "volume_Å3_per_atom": 20.86, "magnetic_order": "none", "formation_energy_with_spin_orbit_eV_per_atom": -0.89, "band_gap_with_spin_orbit_eV": 0.0, "states_at_fermi_level_with_spin_orbit_per_eV_per_atom": 0.46, "dimensions_of_bonding": 3, "is_polar": false, "nearest_neighbours_Å": {"Ir–Ge": 2.41, "La–Ge": 3.28}, "neighbours": {"La": "10 Ge (4 at 3.28, 4 at 3.32 and 2 at 3.40 Å) and 4 Ir at 3.34 Å", "Ir": "5 Ge (1 at 2.41, 2 at 2.50 and 2 at 2.51 Å) and 4 La at 3.34 Å", "Ge1": "1 Ir at 2.41 Å, 2 Ge at 2.60 Å and 6 La (4 at 3.32 and 2 at 3.40 Å)", "Ge2": "4 Ir (2 at 2.50 and 2 at 2.51 Å), 4 Ge at 3.11 Å and 4 La at 3.28 Å"}, "shortest_distances_of_other_pairs_Å": {"Ir–Ir": 3.94}, "lowest_mixture_of_other_formulas": [{"formula": "La2Ir3Ge5", "space_group": "Ibam", "share_of_atoms": 0.625, "formation_energy_eV_per_atom": -0.833, "structure_is_from": "the Materials Project"}, {"formula": "La2IrGe3", "space_group": "P6/mmm", "share_of_atoms": 0.375, "formation_energy_eV_per_atom": -0.936, "structure_is_by_analogy": true}], "energy_above_that_mixture_meV_per_atom": -24}, "notes_on_the_results": {"notes": ["Learned potentials relaxed some other structures of this formula and put them higher, and DFT didn't calculate them, so one may still be lower. The nearest is in space group Immm, and is estimated to lie about 30 meV per atom higher.", "The relaxed crystal is itself among the listed phases, one built by analogy with a form of LaRhGe₂.", "No lower state came from starting with parallel or opposed spins."]}, "run_times": {"relaxation_and_ground_state": ["The learned potential PET-MAD, first guess at the structure, which DFT may not use (8 atoms): 16 s on 4 vCPUs (Intel Xeon).", "r²SCAN single point, 9 runs (8 atoms): from 5 s (240 k-points, light settings) to 2.5 min (196 k-points, spin-polarised, light settings) on 4 vCPUs, summing to 7.3 min.", "r²SCAN single point, 4 runs (16 atoms, spin-polarised, light settings): from 20 s (108 k-points) to 51 s (98 k-points) on 16 vCPUs, summing to 2.3 min.", "r²SCAN relaxation (8 atoms, 280 k-points, 5 steps): 2.0 min on 4 vCPUs (Intel Xeon Platinum 8175M).", "r²SCAN single point with band energies (8 atoms, 270 k-points, bands at 238 k-points): 21 s on 4 vCPUs (AMD EPYC 9R45).", "r²SCAN single point with density of states (8 atoms, 189 k-points, 1,512-point k-mesh for the density of states): 24 s on 4 vCPUs (Intel Xeon 6975P-C).", "r²SCAN+SOC single point with density of states (8 atoms, 189 k-points, 1,512-point k-mesh for the density of states): 11 s on one H100 GPU.", "Together these used 78 vCPU-minutes and 11 s of an H100."]}}